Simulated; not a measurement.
{"formula": "Nd2MgCu2", "space_group": "P4/mbm", "property": "optical response and colour of a metal", "method": {"name": "r²SCAN", "program": "our DFT code", "known_error": "In our tests on 21 metals, its reflectance near 633 nm missed the measured one by 4 percentage points in the median, but by 19 to 28 in copper, TiN and AuAl₂, and in an earlier test by 38 in VN."}, "notes": ["The spectrum is that of independent particles, without local fields or spin–orbit coupling. The free electrons' damping isn't calculated, but taken as 0.1 eV. The transitions between bands are smeared by 0.1 eV, and their lifetimes, which would smooth peaks and dips, are left out.", "A reflectance is a flat surface's at normal incidence, and the colour is that of its mirror reflection in daylight. They and ε are means over polarisations. The film is free-standing and has that mean ε, and the sunlight is AM1.5G. The sphere is far smaller than the wavelength, and a value for a range is a mean over photon energy. The dip is the lowest clear local minimum from 390 to 750 nm, and its place is only rough.", "r²SCAN puts the filled d bands of Cu too high, so any transitions from them begin too low, in a true metal by some tenths of an eV. The 4f electrons of Nd are held in the core, so every transition from or to them is missing.", "The lowest plasmon is taken as the first energy at which ε₁ rises through zero with an ε₂ under 2, or under 5 if that zero is sharp. The strongest peak of energy loss can lie far higher. Over 8 eV ε₁ often grazes zero, so the plasmon can be many eV wide, and another zero could have counted. Its energy hasn't been tested against measurement.", "The remaining notes are on the crystal's structure and ground state.", "Nd is calculated as trivalent, with its 4f electrons held in the core, so their moment and levels are left out. Its PAW file is pslibrary's, regenerated with an added f projector that was set by agreement with VASP."], "values": {"unscreened_plasma_energy_of_free_electrons_eV": 3.34, "polarisation_of_plasmon_and_onset": "none, as they are those of the mean ε", "lowest_plasmon_eV": 11.9, "interband_onset_eV": null, "reflectance_percent": {"450 nm": 49, "550 nm": 54, "633 nm": 58, "650 nm": 58}, "permittivity_at_633_nm": {"ε1": -5.9, "ε2": 14}, "dip_in_reflectance": {"wavelength_nm": 490, "reflectance_percent": 45}, "interband_ε2": {"0.5 eV": 82, "0.75 eV": 61, "1 eV": 40, "1.25 eV": 28, "1.5 eV": 19, "2 eV": 14, "3 eV": 11, "5 eV": 5.8}, "plasmonic_quality_−ε1/ε2_at_633_nm": 0.42, "colour_CIELAB": {"L*": 78, "a*": 4, "b*": 5, "C*": 6}, "sunlight_absorbed_by_an_opaque_piece_percent": 37, "daylight_through_a_10_nm_film_percent": 36, "width_of_hyperbolic_range_eV": 0.0, "absorption_of_a_small_sphere_in_water_um2_per_um3": {"400 to 700 nm": 22, "700 to 1350 nm": 5.5}, "mean_interband_ε2_from_800_to_2500_nm": 44}, "structure": {"cell": {"a": 7.859, "c": 3.767}, "sites": [["Nd", "4g", 0.1711, 0.6711, 0], ["Mg", "2b", 0, 0, 0.5], ["Cu", "4h", 0.3801, 0.8801, 0.5]], "relaxed_in": "r²SCAN", "starting_structure": "a measured one from the Crystallography Open Database"}, "ground_state": {"method": "r²SCAN", "program": "our DFT code", "energy_above_hull_meV_per_atom": 0, "magnetic_order_without_4f_moments": "none"}, "notes_on_the_results": {"notes": ["The free electrons' plasma energy is 3.34 eV (3.3 across c and 3.4 along c). With the transitions between bands, the lowest plasmon lies at 11.90 eV, where the mean ε₁ rises through zero and ε₂, with the free electrons' part, is 0.53.", "Up to 8 eV, the mean ε₂ of the transitions between bands has local peaks of 12 at 2.8 eV and 7.3 at 5.2 eV. It is already over 1 at 0.3 eV, the lowest energy that is looked at, so no onset is given. A clear window, in which it stays under 1 just above the plasmon, is looked for only where the plasmon lies under 5 eV.", "At 633 nm, depending on the polarisation, it reflects 60% across c and 52% along c, a contrast of 8 points.", "Between 0.5 and 5 eV, a small sphere of it in water absorbs with its most prominent peak at 4.84 eV, where its cross-section for each volume is 79 μm² per μm³ and ε is −1.9 + 5.5i for the polarisation that absorbs most. The sphere's plasmon needs ε₁ near −3.5 and a small ε₂.", "From 2.40 eV to 2.85 eV, ε₁ is negative for one polarisation and positive for another. But to count as hyperbolic it has to be larger in size than ε₂ in both, and no such range is 0.05 eV wide. Within that stretch it comes nearest at 2.54 eV, where ε is −1.9 + 9.8i across c and 2.2 + 12i along c."]}, "run_times": {"this_property": ["Our DFT code, r²SCAN single point with independent-particle optics (10 atoms, 252 k-points, 86 empty bands): 24 min on 4 vCPUs (AMD EPYC)."]}}